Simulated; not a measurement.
{"formula": "FeInTeO6", "space_group": "P4_2nm", "property": "lattice thermal conductivity", "of": {"temperature_K": 300}, "method": {"name": "the phonons' Boltzmann equation with three-phonon, four-phonon and isotope scattering but none by spins, and wave-like tunnelling between branches, on forces from r²SCAN+U", "program": "The DFT code, phono3py 4.13 and FourPhonon 1.3, with our own scripts for the force constants", "known_error": "In our test of r²SCAN near 300 K on 44 crystals that are bonded in three dimensions, it lay typically 13% above single crystals' measured values and 50% above polycrystals', and one in ten was off by a factor of 2. None of those was a metal or a magnet, or held hydrogen."}, "notes": ["The conductivity is a mean over directions, for the perfect lattice as it is at 0 K, whether or not that survives to this temperature.", "The force constants were fitted to the forces in 40 randomly displaced supercells, with Born charges found by perturbation theory with PBEsol+U, on the crystal as relaxed in that, with a U of 3.5 eV on Fe.", "The strongest bonds set the cubic forces' share, which says little of a loosely held atom.", "The carriers' medians are weighted by the heat that each mode carries, and that of the free path needn't be the product of the other two. These medians follow whichever modes still carry the heat, so more scattering can raise them.", "Branches are counted from the lowest at each wavevector.", "The phonons' mesh has 405 wavevectors, and a listed mode's share of the heat is that of all its equivalent wavevectors together. The modes nearest Γ also stand for the longer waves that the mesh misses, so their shares, and those of the lowest frequencies, depend on the mesh.", "Tunnelling between branches is in the conductivity, and is left out of the shares of the heat and of the medians.", "The crystal is taken as perfectly ordered, and any mixing of its elements on one kind of site, as in a solid solution, would usually lower the conductivity, and greatly if their masses differ widely.", "The heat capacity and the diffusivity too are the vibrations' alone.", "Wavevectors q are in the reciprocal axes of the conventional cell.", "The values leave out spin–orbit coupling.", "The remaining notes are on the crystal's structure and ground state.", "In our tests on oxides, the gap in r²SCAN with a U missed measured ones by 0.5 eV on average, and was about as often too wide as too narrow.", "r²SCAN+U can choose the wrong magnetic order, or give one to a crystal that really has none."], "values": {"conductivity_W_per_m_K": 14, "conductivity_by_axis_W_per_m_K": {"a": 14, "b": 14, "c": 14}, "isotopically_pure_conductivity_W_per_m_K": 14, "conductivity_in_100_nm_grains_W_per_m_K": 8.0, "conductivity_by_axis_within_one_100_nm_grain_W_per_m_K": {"a": 8.5, "b": 8.5, "c": 7.0}, "frequency_below_which_heat_is_carried_in_100_nm_grains_cm-1": {"50%": 100, "90%": 217}, "percent_of_heat_by_the_lowest_three_branches_in_100_nm_grains": 54, "lattice_thermal_diffusivity_mm2_per_s": 5.3, "isochoric_heat_capacity_MJ_per_m3_K": 2.66, "heat_carriers": {"median_free_path_nm": 70, "median_speed_km_per_s": 3.5, "median_lifetime_ps": 17, "percent_of_heat_capacity_that_carries_half_the_heat": 0.9}, "frequency_below_which_heat_is_carried_cm-1": {"50%": 75, "90%": 165}, "percent_of_heat_by_frequency_cm-1": {"0 to 50": 26, "50 to 75": 24, "75 to 100": 17, "100 to 125": 12, "125 to 150": 7, "150 to 175": 4, "175 to 200": 2, "200 to 225": 2, "225 to 250": 1, "over 250": 4}, "percent_of_heat_by_branch": {"1": 31, "2": 20, "3": 19, "4": 6, "5": 6, "6": 3, "7 to 54": 17}, "modes_that_carry_the_most_heat": [{"branch": 3, "at": "q = (1/9, 0, 1/5)", "equivalent_wavevectors": 8, "frequency_cm-1": 73, "speed_km_per_s": 6.8, "lifetime_ps": 24, "percent_of_heat": 5.0}, {"branch": 3, "at": "q = (0, 0, 1/5)", "equivalent_wavevectors": 2, "frequency_cm-1": 57, "speed_km_per_s": 7.8, "lifetime_ps": 60, "percent_of_heat": 4.5}, {"branch": 1, "at": "q = (1/9, 0, 0)", "equivalent_wavevectors": 4, "frequency_cm-1": 28, "speed_km_per_s": 3.5, "lifetime_ps": 130, "percent_of_heat": 4.4}, {"branch": 1, "at": "q = (1/9, 0, 1/5)", "equivalent_wavevectors": 8, "frequency_cm-1": 39, "speed_km_per_s": 3.6, "lifetime_ps": 58, "percent_of_heat": 3.4}, {"branch": 3, "at": "q = (1/9, 0, 0)", "equivalent_wavevectors": 4, "frequency_cm-1": 49, "speed_km_per_s": 6.1, "lifetime_ps": 31, "percent_of_heat": 3.1}, {"branch": 1, "at": "q = (1/9, 1/9, 1/5)", "equivalent_wavevectors": 8, "frequency_cm-1": 38, "speed_km_per_s": 3.0, "lifetime_ps": 62, "percent_of_heat": 2.3}, {"branch": 1, "at": "q = (2/9, 1/9, 1/5)", "equivalent_wavevectors": 16, "frequency_cm-1": 60, "speed_km_per_s": 3.7, "lifetime_ps": 24, "percent_of_heat": 2.3}, {"branch": 2, "at": "q = (1/9, 1/9, 1/5)", "equivalent_wavevectors": 8, "frequency_cm-1": 57, "speed_km_per_s": 4.3, "lifetime_ps": 30, "percent_of_heat": 2.2}], "heat_capacity_weighted_anharmonic_linewidth_percent_of_frequency": 1.3, "cubic_forces_at_classical_thermal_displacements_percent_of_harmonic": 13, "four_phonon_percent_of_heat_carrying_phonons_scattering": 3, "tunnelling_percent_of_conductivity": 3}, "structure": {"cell": {"a": 4.716, "c": 9.378}, "sites": [["Fe", "2a", 0, 0, 0], ["In", "2a", 0, 0, 0.3302], ["Te", "2a", 0, 0, 0.6645], ["O", "4c", 0.182, 0.182, 0.8249], ["O", "4c", 0.1966, 0.1966, 0.5135], ["O", "4c", 0.2101, 0.2101, 0.1571]], "relaxed_in": "r²SCAN+U (U = 2.5 eV on Fe)", "starting_structure": "a calculated one from the Alexandria database"}, "ground_state": {"method": "r²SCAN+U", "program": "dft", "energy_above_hull_meV_per_atom": 25, "magnetic_order": "antiferromagnetic"}, "notes_on_the_results": {"notes": ["The forces are those of the antiferromagnetic state that was calculated, at 0 K. Its spins then have less symmetry than the crystal, so the fit averages the force constants over their domains, and misses the harmonic forces by 0.9%. Heat that the spins carry is left out, and so is their scattering of phonons. That scattering would lower the lattice's part, above all where the spins are disordered. In our test at 300 K, MnF₂, MnO and MnTe, and NiO and Fe₂O₃ with a U, came out at 0.7 to 1.4 times their measured conductivities, but Cr₂O₃ at 3.4 times.", "The conductivity would be 4% higher without four-phonon scattering, and unchanged in the relaxation-time approximation.", "Our own correction for the longest sound waves, which phono3py's mesh samples poorly, gives 14% of the conductivity.", "The grains' walls are taken to scatter every phonon. The conductivity in grains includes 0.37 W/(m K) of tunnelling, which was calculated again with the walls' scattering added to the modes' widths. The values by axis within one grain include tunnelling.", "By the fitted force constants, the lowest optical mode at Γ is 97 cm⁻¹, moving the atoms mostly perpendicular to c, with 69% of its kinetic energy on In and 21% on Te; and the lowest mode of the waves that double the cell, at Z, is 58 cm⁻¹, moving the atoms mostly perpendicular to c, with 39% of its kinetic energy on In, 30% on Te, 20% on O and 12% on Fe. A mode can be low because its atoms are heavy, so these shares needn't show which atom is held most loosely.", "A separate calculation of its harmonic spectrum, by frozen waves, found no imaginary mode at its own wavevectors."]}, "run_times": {"this_property": ["Drawing of randomly displaced supercells: 3 s on 4 vCPUs (Intel Xeon).", "r²SCAN+U single point, 44 runs (spin-polarised): from 16 s (180 atoms, 1 k-point) to 87 s (180 atoms, 4 k-points) on 16 vCPUs (AMD EPYC), summing to 32 min.", "PBEsol+U single point (36 atoms, 24 k-points, spin-polarised): 42 s on 4 vCPUs (AMD EPYC).", "PBEsol+U single point (36 atoms, 90 k-points, spin-polarised): 43 s on 16 vCPUs (AMD EPYC).", "PBEsol+U relaxation (36 atoms, 24 k-points, spin-polarised, 5 steps): 23 s on 16 vCPUs (AMD EPYC).", "PBEsol+U single point with band energies, 2 runs (36 atoms, 90 k-points, spin-polarised): 48 s (bands at 5 k-points) and 51 s (bands at 66 k-points) on 16 vCPUs (AMD EPYC).", "PBEsol+U DFPT permittivity and Born charges with their ground state (36 atoms, 60 k-points, further k-points of its own for the field's response, spin-polarised): 5.1 min on 16 vCPUs (AMD EPYC).", "phono3py and FourPhonon, phonon Boltzmann transport with three-phonon scattering and randomly sampled four-phonon processes, after a fit of force constants to given forces (18 atoms, 405 three-phonon q-points): 3.0 min on 16 vCPUs (AMD EPYC).", "Together these used 11 vCPU-hours."]}}